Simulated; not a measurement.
{"material": "Pbca HfO₂(011) on Fm-3m Ag(111)", "what": "A dielectric film's permittivity, and the inverse capacitance of its ideal interface, calculated in r²SCAN+rVV10", "check_against_measurements": "The interface capacitance from this method failed its check against measurements, so it is only an ideal, abrupt interface's and shouldn't be taken for a real device's. On six measured capacitors it did worse than guessing, being about 60 m²/F too low for two of amorphous Al₂O₃, for which sapphire stood in, and from 7 too low to 9 too high for the others. The permittivities were far better than guessing, but also missed the bars that were set beforehand: the static one through a few crystals with soft modes, and the electronic one narrowly.", "cell": {"method": "Both lattices are from r²SCAN+rVV10 in VASP, and the electrode is strained to fit the film. This is the pair's smallest fit, whose faces needn't be those that would grow. The learned potential PET-MAD, with D3's dispersion, relaxed 32 placings and chose the endings and how the two lie. r²SCAN+rVV10 in our DFT code then relaxed the stack to 0.01 eV/Å, within any symmetry that it nearly had, and with the electrode's last 3 Å held where that potential left it. The DFT runs have no spin. It wasn't searched for unstable modes, and nothing tests whether the two would react.", "film": {"bulk_lattice_lengths_A": [5.037, 9.968, 5.214], "atoms": 120, "thickness_between_outer_atoms_A": 22.7, "plane_at_the_interface_before_relaxing": "2 O and 2 Hf"}, "electrode": {"bulk_lattice_lengths_A": [4.083, 4.083, 4.083], "atoms": 40, "thickness_between_outer_atoms_A": 9.6, "plane_at_the_interface_before_relaxing": "8 Ag", "strain_in_the_plane": "+0.7% and −2.6%"}, "shortest_distance_across": "2.29 Å, from the electrode's Ag to the film's O"}, "definitions": "The permittivity is along the film's normal. For a film of thickness t, 1/C per area is t/(ε ε₀) plus this one interface's inverse capacitance, and a capacitor's other interface adds its own. t counts from where the film would begin if all its atoms had the density of its middle, and each Å by which that plane is moved into the film adds 11.29/ε m²/F. A negative value only means that the film acts thinner than t. The added oxide thickness is the same quantity in Å of SiO₂. The electrode's imperfect screening is included. A small part of that, the Fermi level's rise within its bands, was worked out from its levels outside the program. Here t counts from 1.64 Å above the electrode's highest atom. Our DFT code's own output counts t from the input's dielectric_boundary, midway between the two sides, and lacks that small part, so it prints another value.", "with_relaxed_ions": {"method": "r²SCAN+rVV10, on 5×3 k-points with 0.15 eV of Gaussian smearing. A charged sheet over the film draws in 3×10¹² electrons per cm², and the values come from a straight line through the potential's change in the film. The ions relax in its field, at 0 K, with the film free along its normal and in shear but clamped in its plane. Constant forces cancel those that the first relaxation left.", "program": "Our DFT code (PAW, 500 eV)", "known_error": "The permittivity was a median of 4% from measurements at room temperature, on 39 crystals, but four of the five measured above 30 came out 18 to 110% too high. The inverse capacitance failed its check, and in trials on about 40 stacks a thicker film, a tighter relaxation or an electrode's finer k-mesh moved it by up to 0.8 m²/F, but for one that then fell into another structure.", "warnings": ["Some of these results are doubtful; see the notes after them."], "errors_from_the_lines_bend_and_any_leak_alone": {"permittivity": 0.2, "inverse_capacitance_m2_per_F": 0.08}, "static_permittivity": 20.0, "inverse_interface_capacitance_m2_per_F": 0.7, "added_oxide_thickness_A": 0.2, "notes_on_the_results": {"warnings": ["The gate stack's results may be inaccurate because the permittivity varies by 1.1% near the middle of the film. Use a thicker film of one material."]}}, "with_frozen_ions": {"method": "r²SCAN+rVV10, on 5×3 k-points with 0.15 eV of Gaussian smearing. A charged sheet over the film draws in 3×10¹² electrons per cm², and the values come from a straight line through the potential's change in the film. The ions are frozen.", "program": "Our DFT code (PAW, 500 eV)", "known_error": "The permittivity was 5% too high on average, against 36 measured crystals. This inverse capacitance wasn't compared with measurements. A k-mesh twice as fine moved it by up to 0.3 m²/F on ten electrodes. VASP repeated it within 0.5 on five of the six stacks that had a value in both codes.", "errors_from_the_lines_bend_and_any_leak_alone": {"permittivity": 0.002, "inverse_capacitance_m2_per_F": 0.01}, "electronic_permittivity": 4.8, "inverse_interface_capacitance_m2_per_F": 1.8, "added_oxide_thickness_A": 0.6}, "bulk_crystal": {"method": "The dielectric response of the film's bulk crystal in r²SCAN+rVV10, along the film's normal, at 0 K and in a fixed cell", "program": "our DFT code", "known_error": "Against measurements, the electronic value was 5% too high on average (41 crystals). The static one was a median of 5% off (43), but up to 60% too high where a mode is soft, and over three times too high in rutile.", "pressure_at_this_lattice_GPa": 1.1, "static_permittivity": 19.6, "electronic_permittivity": 4.79}, "structure": {"about": "As relaxed above. The first 120 atoms are the film's.", "cell_in_the_plane_A": [[5.037, 0.0], [0.0, 11.249]], "symbols": "Hf O Hf O O O O O O Hf O Hf Hf O Hf O O O O O O Hf O Hf Hf O Hf O O O O O O Hf O Hf Hf O Hf O O O O O O Hf O Hf Hf O Hf O O O O O O Hf O Hf Hf O Hf O O O O O O Hf O Hf Hf O Hf O O O O O O Hf O Hf Hf O Hf O O O O O O Hf O Hf Hf O Hf O O O O O O Hf O Hf Hf O Hf O O O O O O Hf O Hf Ag Ag Ag Ag Ag Ag Ag Ag Ag Ag Ag Ag Ag Ag Ag Ag Ag Ag Ag Ag Ag Ag Ag Ag Ag Ag Ag Ag Ag Ag Ag Ag Ag Ag Ag Ag Ag Ag Ag Ag", "positions_A": "4.43 1.75 39.36; 0.67 3.00 40.14; 1.53 7.31 39.45; 2.55 8.90 40.01; 2.70 5.64 39.36; 0.24 5.64 39.25; 2.83 0.39 39.04; 0.27 -0.06 39.21; 4.80 8.00 38.78; 3.83 9.81 38.75; 3.21 3.03 38.44; 1.43 4.12 38.66; 3.99 6.19 37.78; 2.21 7.42 37.61; 1.49 0.34 37.47; 0.50 2.17 37.66; 0.16 9.99 37.00; 2.70 9.92 36.98; 0.20 4.65 36.91; 2.70 4.78 36.73; 3.24 1.12 36.47; 3.88 3.07 36.42; 4.62 7.34 36.14; 1.36 8.48 36.07; 3.97 10.73 35.38; 0.80 0.52 35.39; 1.37 4.91 35.07; 2.02 6.83 34.95; 2.62 3.19 34.75; 5.15 3.11 34.68; 2.66 9.23 34.55; 5.16 9.16 34.41; 4.53 5.49 34.21; 3.91 7.43 34.15; 3.32 0.62 33.81; 1.42 1.64 33.82; 3.89 3.85 33.06; 2.00 4.90 33.05; 1.44 9.30 32.73; 0.80 -0.01 32.67; 0.16 7.58 32.44; 2.68 7.53 32.33; 0.16 2.38 32.23; 2.67 2.33 32.11; 3.32 9.93 31.89; 3.95 0.61 31.81; 4.52 5.02 31.52; 1.38 6.06 31.50; 3.95 8.27 30.75; 0.81 9.31 30.73; 1.38 2.48 30.43; 2.00 4.41 30.35; 2.65 0.76 30.12; 5.17 0.70 30.02; 2.65 6.80 29.91; 5.17 6.74 29.80; 4.52 3.09 29.58; 3.90 5.03 29.50; 3.33 9.43 29.20; 1.43 10.48 29.18; 3.90 1.44 28.44; 2.01 2.48 28.41; 1.43 6.89 28.11; 0.81 8.83 28.03; 0.16 5.17 27.81; 2.68 5.12 27.70; 0.16 -0.04 27.59; 2.68 11.16 27.49; 3.33 7.50 27.27; 3.95 9.44 27.19; 4.53 2.60 26.89; 1.38 3.65 26.86; 3.95 5.85 26.12; 0.81 6.90 26.10; 1.38 0.05 25.80; 2.01 1.99 25.72; 2.66 9.59 25.50; 5.17 9.53 25.38; 2.65 4.38 25.28; 5.17 4.33 25.17; 4.53 0.67 24.94; 3.90 2.61 24.88; 3.33 7.02 24.57; 1.44 8.06 24.55; 3.91 10.27 23.80; 2.01 0.05 23.80; 1.43 4.48 23.47; 0.81 6.42 23.41; 0.17 2.75 23.20; 2.68 2.69 23.07; 0.17 8.81 22.94; 2.70 8.72 22.86; 3.31 5.09 22.66; 3.96 7.01 22.55; 4.54 0.13 22.22; 1.37 1.19 22.24; 3.96 3.45 21.52; 0.74 4.55 21.47; 1.43 8.86 21.18; 2.08 10.80 21.14; 2.66 7.16 20.87; 5.15 7.23 20.75; 2.64 1.98 20.64; 5.17 1.92 20.61; 4.80 9.69 19.94; 3.86 0.29 20.16; 3.19 4.52 19.98; 1.39 5.70 19.85; 3.89 7.79 19.05; 2.09 8.87 19.15; 1.49 2.08 18.91; 0.61 3.93 18.80; 5.07 0.68 18.43; 2.51 0.26 18.58; 5.14 6.32 18.40; 2.66 6.27 18.25; 2.91 2.92 17.74; 3.90 4.64 18.07; 4.56 8.87 17.47; 0.98 10.17 18.13; 4.13 2.99 6.00; 2.48 2.99 8.39; 3.39 4.40 10.74; 4.28 2.98 13.09; 2.63 3.00 15.47; 4.13 5.80 6.00; 2.48 5.80 8.39; 3.36 7.21 10.75; 4.27 5.83 13.10; 2.66 5.84 15.47; 1.61 4.39 6.00; 5.00 4.39 8.39; 0.86 5.80 10.76; 1.78 4.40 13.08; 0.14 4.41 15.37; 4.13 8.61 6.00; 2.48 8.61 8.39; 3.39 10.02 10.73; 4.26 8.60 13.10; 2.63 8.66 15.50; 1.61 7.20 6.00; 5.00 7.20 8.39; 0.86 8.61 10.74; 1.73 7.22 13.16; 0.14 7.19 15.59; 4.13 0.17 6.00; 2.48 0.17 8.39; 3.37 1.58 10.74; 4.25 0.19 13.10; 2.61 0.17 15.54; 1.61 10.02 6.00; 5.00 10.02 8.39; 0.86 0.19 10.76; 1.78 10.02 13.07; 0.15 10.04 15.32; 1.61 1.58 6.00; 5.00 1.58 8.39; 0.86 2.99 10.74; 1.75 1.60 13.14; 0.10 1.58 15.50"}, "run_times": ["structure search with the learned potential PET-MAD and D3 (160 atoms): 303 s on 16 vCPUs (Intel Xeon).", "r²SCAN+rVV10 relaxation of the stack in our DFT code (160 atoms): 1,272 s on 32 vCPUs (AMD EPYC).", "r²SCAN+rVV10 gating of the stack with frozen ions in our DFT code (160 atoms): 987 s on 32 vCPUs (AMD EPYC).", "r²SCAN+rVV10 gating of the stack with relaxed ions in our DFT code (160 atoms): 5,025 s on 60 vCPUs (AMD EPYC).", "r²SCAN+rVV10 dielectric response of the bulk crystal in our DFT code (24 atoms): 160 s on 16 vCPUs (AMD EPYC)."]}